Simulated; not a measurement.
{"formula": "LiCa2NpN4", "space_group": "I4/mmm", "property": "refractive index and optical absorption", "method": {"name": "r²SCAN with spin–orbit coupling, by independent particles, with the shift that would give HSE06's gap without the coupling, and without excitons, local fields or phonons", "program": "dft"}, "notes": ["Optical spectrum by independent particles, in the DFT code with r²SCAN and spin–orbit coupling, on the structure that r²SCAN relaxed, without excitons, local fields or phonons. Each transition is smeared by 0.1 eV, which limits how well an onset is placed.", "The remaining notes are on the crystal's structure and ground state.", "The ground state's two gaps alone don't show whether spin–orbit coupling has inverted the bands.", "With spin–orbit coupling a gap in r²SCAN is usually too narrow, unless the bands are inverted, so it needn't be nearer the real one than the gap without."], "caution": "Some of these results are doubtful; see the notes after them.", "values": {"refractive_index_at_589_nm": null, "onset_of_direct_absorption_at_1_per_μm_eV": null}, "structure": {"cell": {"a": 4.583, "c": 10.288}, "sites": [["Li", "2a", 0, 0, 0], ["Ca", "4d", 0, 0.5, 0.25], ["Np", "2b", 0, 0, 0.5], ["N", "4c", 0, 0.5, 0], ["N", "4e", 0, 0, 0.3124]], "relaxed_in": "r²SCAN", "starting_structure": "a calculated one from the Alexandria database"}, "ground_state": {"method": "r²SCAN", "program": "dft", "energy_above_hull_meV_per_atom": 63, "magnetic_order": "none"}, "notes_on_the_results": {"notes": ["Since the unshifted direct gap with the coupling is so narrow, none of the figures in these notes is given as a value.", "Every transition is moved up by 0.90 eV, which without the coupling would make the least direct gap 1.21 eV, as in HSE06. The coupling narrows r²SCAN's least direct gap by 0.18 eV, to 0.13 eV, which the shift makes 1.03 eV. It narrows r²SCAN's band gap by 0.17 eV, and the same change turns the 1.21 eV in HSE06 into 1.03 eV.", "Averaged over polarisations, absorption reaches 1 per μm (10⁴ cm⁻¹) at 1.03 eV, which is at the band gap of 1.03 eV, and 10 per μm at 1.16 eV. At 589 nm (2.10 eV) it is 22 per μm.", "Some polarisation reaches 1 per μm at 1.03 eV, and at 1.93 eV all of them do, a spread of 0.90 eV. By axis, it is first reached at 1.03 eV across c and 1.93 eV along c.", "Up to 8 eV, the mean ε₂, smoothed by 0.1 eV, has peaks of 5.7 at 1.2 eV, 6.3 at 2.2 eV, 5.7 at 3.2 eV and 7.4 at 5.6 eV.", "With the ions held, the mean permittivity is 9.56 in the static limit, for a long-wave index of 3.09 and a birefringence of 0.712. At 589 nm the mean refractive index is 3.28 (3.53 across c and 2.81 along c), with a birefringence of 0.717. That photon's energy lies above the direct gap, so the index there is the real part of a complex one, and can change fast with the wavelength. The mean index doesn't rise from 656 nm to 486, where it is 3.27 and 2.81, so it has no Abbe number.", "Sunlight (AM1.5G) offers 46.7 mA/cm² above the band gap of 1.03 eV, of which a film 500 nm thick on a mirror, with no reflection at its front, absorbs 46.6. With only the radiative loss of a perfect absorber with that gap, the film's efficiency would be 31.7%.", "Without the coupling, by the same functional and shift, absorption would reach 1 per μm at 1.50 eV, which is 0.29 eV above its band gap of 1.21 eV; the spread between polarisations would be 0.71 eV; at 589 nm the absorption would be 13 per μm and the index 3.10; the film's efficiency would be 25.0%.", "With an empty 5f shell, the real absorption can begin far under HSE06's gap. UO₃'s begins about 1 eV under it (Wei et al., Chem. Sci. 16, 6744, 2025), and uranyl salts absorb from 2.5 eV (Skrodzki et al., Sci. Rep. 8, 11629, 2018), though our HSE06 gives UO₂F₂ a gap of 5.0 eV. The shift exceeds the unshifted direct gap with the coupling, so the strength of the absorption near the edge is uncertain. With the coupling the unshifted direct gap is under 0.15 eV. In this sum one k-point at so narrow a gap stands for its whole cell of the mesh, or is missed, so the absorption near the edge and the permittivity can be out several times over. r²SCAN misplaces the f levels of Np, so the transitions from or to them are unreliable.", "The remaining notes are on the crystal's structure and ground state.", "In r²SCAN, a gap as narrow as this crystal's is often half the real one, or less."], "on_the_method": {"known_error": "Our tests don't cover a spectrum that fails its checks."}}, "run_times": {"this_property": ["r²SCAN single point (8 atoms, 75 k-points): 10 s on 4 vCPUs (Intel Xeon).", "HSE06 single point with band energies (8 atoms, 147 k-points, bands at 4 k-points): 2.1 min on 16 vCPUs (Intel Xeon).", "r²SCAN+SOC single point with band energies (8 atoms, 147 k-points, with a search for the band edges over many further k-points): 10 s on 16 vCPUs (AMD EPYC).", "r²SCAN+SOC ground state and band symmetries (8 atoms, 6×6×6 k-mesh): 24 s on 16 vCPUs (Intel Xeon).", "r²SCAN+SOC single point with independent-particle optics (8 atoms, 432 k-points, 27,648-point k-mesh for the optics, 94 empty bands): 27 min on 32 vCPUs (Intel Xeon).", "r²SCAN single point with independent-particle optics (8 atoms, 432 k-points, 27,648-point k-mesh for the optics, 47 empty bands): 3.8 min on 16 vCPUs (Intel Xeon).", "r²SCAN single point with independent-particle optics (8 atoms, 288 k-points, 47 empty bands, k·p interpolation between the k-points): 5.8 min on 4 vCPUs (Intel Xeon).", "Together these used 17 vCPU-hours."]}}